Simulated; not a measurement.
{"formula": "Cs2Na2IrO4", "space_group": "C2/m", "property": "band gap and magnetic moments under pressure", "method": {"name": "r²SCAN, from cells of slightly less and more volume with the shape and atoms relaxed, at 0 K", "program": "dft", "known_error": "In our tests of r²SCAN on nine mostly stiff crystals without moments, the gap's dE/d ln V was on average 1.0 eV from the measured one and its dE/dP 7 meV per GPa, though a soft crystal's error per GPa can be many times that, and those tests say nothing of a magnet's slopes."}, "notes": ["The slopes leave out spin–orbit coupling, which can change them.", "The remaining notes are on the crystal's structure and ground state.", "With spin–orbit coupling a gap in r²SCAN is usually too narrow, so it needn't be nearer the real one than the gap without.", "The magnetic orders were compared without spin–orbit coupling, which is strong on Ir, and can change which is lowest.", "r²SCAN can choose the wrong magnetic order, or give one to a crystal that really has none."], "caution": "Some of these results are doubtful; see the notes after them.", "structure": {"cell": {"a": 11.974, "b": 5.915, "c": 9.6, "beta": 104.26}, "sites": [["Cs", "4i", 0.1636, 0, 0.3628], ["Cs", "4i", 0.1734, 0, 0.7432], ["Na", "4i", 0.2839, 0, 0.0749], ["Na", "4i", 0.4757, 0, 0.8439], ["Ir", "2a", 0, 0, 0], ["Ir", "2d", 0, 0.5, 0.5], ["O", "4i", 0.3759, 0, 0.5932], ["O", "4i", 0.3947, 0, 0.3128], ["O", "8j", 0.1166, 0.2289, 0.0293]], "relaxed_in": "r²SCAN", "starting_structure": "a calculated one from the Materials Project"}, "values": {"gap_slope_with_pressure_meV_per_GPa": -5.7, "gap_slope_with_log_volume_eV": 0.28, "least_direct_gap_slope_with_log_volume_eV": 0.36, "log_moment_slope_with_log_volume": 0.07, "hydrostatic_bulk_modulus_GPa": 48.0}, "ground_state": {"method": "r²SCAN", "program": "dft", "energy_above_hull_meV_per_atom": 4, "band_gap_eV": 0.89, "band_gap_with_spin_orbit_eV": 0.73, "magnetic_order": "antiferromagnetic"}, "notes_on_the_results": {"notes": ["With 2% less and more volume (steps of 0.02 in ln V), and the shape and atoms relaxed, in the same magnetic order, the pressure changes by +1.01 and −0.91 GPa, which is a bulk modulus of 48.0 GPa. Each 1% of volume changes a by 0.31%, b by 0.35% and c by 0.34%, and the angles too.", "The r²SCAN gap changes by −8 meV when squeezed and by +3 meV when stretched, so dE/d ln V is 0.28 eV and dE/dP is −5.7 meV per GPa. The two sides differ, so that slope is rough.", "The least direct gap changes by −8 meV when squeezed and by +6 meV when stretched, so its dE/d ln V is 0.36 eV and its dE/dP is −7.4 meV per GPa.", "The integral of the spin density's size, which is 0.35 μB per atom, changes by −0.15% when squeezed and by +0.14% when stretched, so d ln m/d ln V is 0.07.", "A slope of under 1 eV in the volume is within the method's error, so even its sign is unsure.", "The remaining notes are on the crystal's structure and ground state.", "The ground state's band edges weren't searched for again with spin–orbit coupling, so its gap with that may be too wide.", "Without a U, the gap in r²SCAN of a compound with moments on an open d shell can be several times too narrow."]}, "run_times": {"this_property": ["r²SCAN relaxation in a fixed cell, 9 runs (36 atoms, 72 k-points, spin-polarised): from 42 s (1 step) to 2.1 min (5 steps) on 16 vCPUs (AMD EPYC), summing to 15 min.", "r²SCAN single point with band energies, 3 runs (36 atoms, 72 k-points, spin-polarised): from 65 s (bands at 56 k-points) to 99 s (bands at 57 k-points) on 16 vCPUs (AMD EPYC), summing to 4.1 min.", "Together these used 5.0 vCPU-hours."]}}